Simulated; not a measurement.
{"formula": "SrCaLa2Te4", "space_group": "P2/m", "property": "orbital make-up of the electronic states", "method": {"name": "r²SCAN+rVV10, with Löwdin's projections of the states", "program": "our DFT code", "known_error": "In our tests on 61 crystals, our DFT code and VASP agreed within 0.05 eV on a centre and 1 point on a share nine times in ten, but another choice of orbitals often changes a share by 10 to 60% of itself, and typically moves a centre by 0.1 eV, or by 0.3 for an early metal's d and 0.7 for a metal's p."}, "notes": ["Our DFT code projects the states on free atoms' orbitals, made orthogonal by Löwdin's method, and our own script averages over energy, so counts and shares are approximate.", "A shell's centre is the mean energy of the middle 80% of its filled states, over all its element's atoms, and its marks are the means around their 10% and 90% points. Its count includes its share of the bonds, so a formally empty shell has one too.", "Energies are from the Fermi level, and states are counted down to −12 eV, or −17 for La 5d, Te 5s and Te 5p. A shell may have gaps between its marks, so its centre is a mean and needn't be a level. Weight in a distant band can pull a mark far out, and the centre too.", "Densities of states are of both spins, and are converged to about 5%, except beside narrow peaks and in dips. Those at the Fermi level are averaged over about 0.1 eV, so beside a steep edge they take in its tail.", "The rest of the states lies in shells that aren't named, such as most elements' outer s, or in no orbital, as between the atoms. Most metals' empty p shells aren't projected on, so their neighbours' counts and shares take in part of that weight.", "The empty d shells of Sr and Ca are projected on for the shares, and not for the counts.", "The d shells of Sr, Ca and La are wide enough to take in part of the neighbours' states, so their weight in the filled states and at the Fermi level can be too high.", "The f shell of La is empty in the free atom, so its count is mixed in from other states, and its weight in the filled states and at the Fermi level depends much on the projection.", "These states are calculated without spin–orbit coupling, which would split Te 5p."], "values": {"filled_shells": {"La 5d": {"electrons_per_atom": 2.2, "centre_eV": null, "lower_mark_eV": null, "upper_mark_eV": -0.2}, "La 4f": {"electrons_per_atom": 0.2, "centre_eV": -2.43, "lower_mark_eV": -4.1, "upper_mark_eV": -0.1}, "Te 5s": {"electrons_per_atom": 1.7, "centre_eV": -12.18, "lower_mark_eV": -12.4, "upper_mark_eV": -12.0}, "Te 5p": {"electrons_per_atom": 4.8, "centre_eV": -3.83, "lower_mark_eV": -4.8, "upper_mark_eV": -3.1}}, "states_at_the_fermi_level_per_eV_per_atom": 0.47, "mean_states_per_eV_per_atom_in_ranges_from_the_fermi_level": {"−1.5 to 0 eV": 0.17, "−0.3 to 0 eV": 0.43, "0 to 0.3 eV": 0.51, "0 to 1.5 eV": 2.48}, "shares_at_the_fermi_level_percent": {"La 5d": 62, "La 4f": 9, "Sr 4d": 9, "Te 5p": 7, "Ca 3d": 7, "the rest": 6}, "states_at_the_fermi_level_per_eV_per_atom_of_its_element": {"Sr 4d": 0.33, "Ca 3d": 0.26, "La 5d": 1.16, "La 4f": 0.17, "Te 5s": 0.003, "Te 5p": 0.066}}, "structure": {"cell": {"a": 7.866, "b": 4.539, "c": 8.034, "beta": 109.02}, "sites": [["Sr", "1a", 0, 0, 0], ["Ca", "1e", 0.5, 0.5, 0], ["La", "1f", 0, 0.5, 0.5], ["La", "1g", 0.5, 0, 0.5], ["Te", "2m", 0.2575, 0, 0.756], ["Te", "2n", 0.255, 0.5, 0.2483]], "relaxed_in": "r²SCAN+rVV10", "starting_structure": "a calculated one from the Alexandria database"}, "ground_state": {"method": "r²SCAN+rVV10", "program": "our DFT code", "energy_above_hull_meV_per_atom": 46, "magnetic_order": "none"}, "notes_on_the_results": {"notes": ["Part of La 5d lies far down, among the s bands, which pull its lower mark down to −8.7 eV, and can pull its centre too, which comes out at −3.09 eV, so neither is given as a value.", "Within 1.5 eV of the Fermi level the density of states, per eV and atom and averaged over about 0.1 eV, is highest (6.53) at +1.25 eV. It stays above half of that from +0.98 to +1.48 eV. Unaveraged, it is under 0.002, as in a gap or a very light band, from about −2.41 to −1.06 eV."]}, "run_times": {"this_property": ["Our DFT code, r²SCAN+rVV10 single point with density of states, 2 runs (8 atoms, 200 k-points, 1,215-point k-mesh for the density of states): 44 to 59 s each on 16 vCPUs (AMD EPYC).", "Of these, the runs added for the analysis of the shells (methods run: r²SCAN+rVV10) used 12 vCPU-minutes.", "Of these, the runs added for the analysis of the Fermi level (methods run: r²SCAN+rVV10) used 16 vCPU-minutes.", "A calculation may also rest on runs that weren't added for it."]}}